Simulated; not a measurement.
{"formula": "RbNaHg2I6", "space_group": "R3", "property": "electric field gradients and quadrupole couplings", "method": {"name": "r²SCAN+rVV10", "program": "dft", "known_error": "These runs use's own PAW data, which differ from the ground state's."}, "notes": ["The gradients are for atoms at rest. Vzz is the tensor's principal value of largest size. A coupling is the size of eQVzz/h, for the isotope's tabulated quadrupole moment Q (Stone, IAEA, INDC(NDS)-0833, 2021). A site's number counts its element's sites in the structure's order.", "Spin–orbit coupling is left out, which can move the gradients at and beside Hg and I. In our tests it moved some heavy elements' by next to nothing, and Bi's in Bi₂Se₃ by over half.", "The remaining notes are on the crystal's structure and ground state.", "The gap of a halide in r²SCAN+rVV10 is typically 25 to 35% too narrow, by our tests.", "With spin–orbit coupling a gap in r²SCAN+rVV10 is usually too narrow, so it needn't be nearer the real one than the gap without."], "caution": "The crystal's structure or ground state is in some doubt; see the notes after the results.", "structure": {"cell": {"a": 8.242, "c": 21.822}, "sites": [["Rb", "3a", 0, 0, 0], ["Na", "3a", 0, 0, 0.4921], ["Hg", "3a", 0, 0, 0.2272], ["Hg", "3a", 0, 0, 0.7309], ["I", "9b", 0.0528, 0.302, 0.388], ["I", "9b", -0.0269, 0.6563, 0.2163]], "relaxed_in": "r²SCAN+rVV10", "starting_structure": "a calculated one from the Alexandria database"}, "values": {"sites": {"Rb": {"Vzz_1e21_V_per_m2": 1.55, "asymmetry": 0.0, "isotope": "87Rb", "quadrupole_coupling_size_MHz": 5.01, "highest_NQR_line_MHz": 2.5}, "Na": {"Vzz_1e21_V_per_m2": 0.188, "asymmetry": 0.0, "isotope": "23Na", "quadrupole_coupling_size_MHz": 0.472, "highest_NQR_line_MHz": 0.236}, "Hg1": {"Vzz_1e21_V_per_m2": 50.4, "asymmetry": 0.0, "Vzz_axis": "along c", "isotope": "201Hg", "quadrupole_coupling_size_MHz": 471, "highest_NQR_line_MHz": 236}, "Hg2": {"Vzz_1e21_V_per_m2": 52.3, "asymmetry": 0.0, "Vzz_axis": "along c", "isotope": "201Hg", "quadrupole_coupling_size_MHz": 489, "highest_NQR_line_MHz": 245}, "I1": {"Vzz_1e21_V_per_m2": 55.3, "asymmetry": 0.1, "isotope": "127I", "quadrupole_coupling_size_MHz": 919, "highest_NQR_line_MHz": 275}, "I2": {"Vzz_1e21_V_per_m2": 56.0, "asymmetry": 0.16, "isotope": "127I", "quadrupole_coupling_size_MHz": 932, "highest_NQR_line_MHz": 278}}}, "ground_state": {"method": "r²SCAN+rVV10", "program": "dft", "energy_above_hull_meV_per_atom": 58, "magnetic_order": "none"}, "notes_on_the_results": {"notes": ["We haven't compared a gradient at Hg1 and Hg2 with measurement, so the known error doesn't cover it.", "The remaining notes are on the crystal's structure and ground state.", "The crystal's relaxation moved far from the starting structure."]}, "run_times": {"this_property": ["r²SCAN+rVV10 single point with electric field gradients (10 atoms, 98 k-points): 19 s on 4 vCPUs (Intel Xeon)."]}}